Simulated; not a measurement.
{"formula": "BiCdO2Cl", "space_group": "P2_1/m", "property": "an insulator's quasiparticle gap, with spin–orbit coupling", "method": {"name": "G₀W₀ with spin–orbit coupling, starting from the crystal as relaxed in r²SCAN+rVV10", "program": "dft", "run_in": "G₀W₀ with spin–orbit coupling", "as_run": ["G₀W₀ from r²SCAN, by the DFT code, on the structure that r²SCAN+rVV10 relaxed in the DFT code, with the screening's full dependence on frequency and without phonons. Each band edge is then moved as spin–orbit coupling moves it in r²SCAN."], "by_quantity": ["band gap, least direct gap: G₀W₀ from r²SCAN, plus r²SCAN's shift by spin–orbit coupling"], "in_general": "One step of many-body perturbation theory corrects the band edges, usually r²SCAN's. With elements beyond Ni, each then moves as spin–orbit coupling moves it in r²SCAN. Excitons and phonons are left out. On 23 heavy-atom crystals it missed measured gaps by 0.2 eV on average and 0.9 at worst, mostly too wide. Beyond those, CsF's was 0.8 too narrow. Copper's filled d levels make gaps about 1 eV too narrow, probably partly because our basis is incomplete. The DFT code calculates the quasiparticle levels, and r²SCAN's with and without the coupling. Our own scripts extrapolate the first in plane waves and k-points, interpolate them onto the crystal's denser bands, and add the coupling's effect.", "caveats": ["No parameter was fitted to measurement, but r²SCAN is G₀W₀'s usual start here because it came nearest to measured gaps in tests, which may have included this crystal."]}, "notes": ["G₀W₀ from r²SCAN, by the DFT code, on the structure that r²SCAN+rVV10 relaxed in the DFT code, with the screening's full dependence on frequency and without phonons. Each band edge is then moved as spin–orbit coupling moves it in r²SCAN."], "caution": "Some of these results are doubtful; see the notes after them.", "values": {"band_gap_by_G₀W₀_plus_r²SCAN's_shift_by_spin–orbit_coupling_in_eV": 4.56, "least_direct_gap_by_G₀W₀_plus_r²SCAN's_shift_by_spin–orbit_coupling_in_eV": 4.64, "excess_of_the_least_direct_gap_over_the_band_gap_by_G₀W₀_plus_r²SCAN's_shift_by_spin–orbit_coupling_in_eV": 0.08}, "structure": {"cell": {"a": 6.035, "b": 4.132, "c": 7.586, "beta": 101.66}, "sites": [["Bi", "2e", 0.193, 0.25, 0.406], ["Cd", "2e", 0.1616, 0.25, 0.9083], ["O", "2e", 0.956, 0.25, 0.5921], ["O", "2e", 0.9876, 0.25, 0.1467], ["Cl", "2e", 0.5448, 0.25, 0.8171]], "relaxed_in": "r²SCAN+rVV10", "starting_structure": "a measured one from the Crystallography Open Database"}, "notes_on_the_results": {"notes": ["Band gap in G₀W₀, with spin–orbit coupling: 4.56 eV, indirect, from a point near k = (0.15, 0, 0.25) to the zone-boundary point k = (0, 0, 0.5). At their nearest, the two edges' k-points lie 0.24 Å⁻¹ apart. The least direct gap is 4.64 eV, at the zone-boundary point k = (0, 0, 0.5). Here k is in the reciprocal axes of the conventional cell. Without the coupling the band gap is 4.66 eV. The steps and the error that follow are of that gap.", "In r²SCAN without rVV10, G₀W₀'s two edge states lie 3.52 eV apart. With bare exact exchange in place of r²SCAN's exchange and correlation they would lie 10.8 eV apart, so screening takes back 6.1 eV. The quasiparticles' weights Z are 0.77 at the top and 0.82 at the bottom.", "Convergence: 24 k-points, with the screening and the empty bands cut off at 100 eV, give an unconverged 4.41 eV. Extrapolating the mesh, from 16 and 24 points, changes that by −0.02 eV. Extrapolating the basis, by runs with harder PAW files and cutoffs of up to 260 eV on a coarser mesh, and by a remainder that is fitted to higher cutoffs in small cells, changes it by +0.27 eV. An edge lies between the mesh's points, where the correction is interpolated. The numerical error is about ±0.08 eV, mostly from the basis."], "on_the_method": {"caveats": ["An edge lies between the mesh's points, where the correction is interpolated. The numerical error is about ±0.08 eV, mostly from the basis."], "uncertainty_of_the_calculation": {"band gap": "0.08 eV"}}}, "run_times": {"this_calculation": ["G₀W₀@r²SCAN quasiparticle energies with their ground state, 5 runs (10 atoms): from 9 s (4 k-points, 475 bands, 100 eV screening cutoff) to 36 s (4 k-points, 954 bands, 165 eV screening cutoff) on 4 vCPUs, summing to 1.9 min.", "G₀W₀@r²SCAN quasiparticle energies with their ground state (10 atoms, 4 k-points, 1,826 bands, 260 eV screening cutoff): 29 s on 16 vCPUs (AMD EPYC).", "r²SCAN+rVV10 single point with band energies, 2 runs (10 atoms, 48 k-points): 6 s (bands at 2 k-points) and 8 s (bands at 10 k-points) on 4 vCPUs (Intel Xeon).", "r²SCAN single point, 2 runs (10 atoms): 11 s (48 k-points) and 17 s (200 k-points) on 4 vCPUs.", "r²SCAN single point with band energies (10 atoms, 48 k-points, bands at 121 k-points): 5 s on 16 vCPUs (AMD EPYC).", "r²SCAN single point with band energies, 2 runs (10 atoms, 48 k-points): 6 s (bands at 1 k-point) and 9 s (bands at 41 k-points) on 4 vCPUs (Intel Xeon).", "r²SCAN+SOC single point with band energies (10 atoms, 48 k-points, with a search for the band edges over many further k-points): 8 s on 16 vCPUs (AMD EPYC).", "Together these used 23 vCPU-minutes."]}}